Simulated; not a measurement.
{"formula": "Sc4RhIr3", "space_group": "I4/mmm", "property": "relaxed structure and formation energy", "method": {"name": "r²SCAN", "program": "our DFT code", "known_error": "On alloys and other crystals with few anions or none in our tests, it missed measured formation enthalpies by 0.05 eV per atom and volumes by 1.5% on average. Its competing phases and elements may have used any of our builds. Put on one zero, their energies agreed within 0.13 meV per atom in nine of ten, but about one magnetic run in fifty ended in another state."}, "notes": ["A learned potential took the relaxation's first steps, and DFT finished it. No distortion of lower symmetry was looked for, except any that an order of spins or orbitals brings, so the crystal may be unstable against one.", "The values with spin–orbit coupling rest on a further run, with no atom moved. All the others leave it out. In our tests on six compounds, our DFT code and VASP differed by 0.01 eV per atom on average in the coupling's effect on the formation energy.", "The hull is built from a list of measured and predicted phases of these elements, in the same method. Most of those were relaxed by a learned potential and then loosely by DFT, which in a few left the potential's cell as it was.", "In our tests the cohesive energies of 22 transition metals missed by 0.4 eV per atom on average, and a compound carries its elements' errors in proportion.", "The states at the Fermi level are averaged over about 0.1 eV.", "A label such as Ir1 counts that element's sites, in the structure's order.", "The formation energy is relative to hcp Sc (ferromagnetic in r²SCAN, unlike the real metal; the moments lower that metal by about 40 meV per Sc atom), fcc Rh and fcc Ir.", "Our list of phases has no other structure of this formula, so none was compared."], "values": {"formation_energy_eV_per_atom": -1.115, "energy_above_hull_meV_per_atom": 2, "cohesive_energy_eV_per_atom": 6.48, "band_gap_eV": 0.0, "states_at_fermi_level_per_eV_per_atom": 0.24, "unenhanced_sommerfeld_coefficient_mJ_per_K2_per_mol_of_atoms": 0.55, "density_g_per_cm3": 10.77, "volume_Å3_per_atom": 16.56, "magnetic_order": "none", "formation_energy_with_spin_orbit_eV_per_atom": -1.099, "band_gap_with_spin_orbit_eV": 0.0, "states_at_fermi_level_with_spin_orbit_per_eV_per_atom": 0.22, "dimensions_of_bonding": 3, "is_polar": false, "nearest_neighbours_Å": {"Sc–Ir": 2.78, "Sc–Rh": 2.78}, "neighbours": {"Sc": "2 Rh at 2.78 Å, 6 Ir (4 at 2.78 and 2 at 2.79 Å) and 6 Sc (1 at 3.20, 4 at 3.21 and 1 at 3.22 Å)", "Rh": "8 Sc at 2.78 Å and 6 Ir at 3.21 Å", "Ir1": "8 Sc at 2.78 Å, 4 Rh at 3.21 Å and 2 Ir at 3.22 Å", "Ir2": "8 Sc (4 at 2.78 and 4 at 2.79 Å), 5 Ir (4 at 3.21 and 1 at 3.22 Å) and 1 Rh at 3.21 Å"}, "lowest_mixture_of_other_formulas": [{"formula": "ScIr", "space_group": "Pm-3m", "share_of_atoms": 0.5, "formation_energy_eV_per_atom": -1.122, "structure_is_from": "the Materials Project"}, {"formula": "Sc2RhIr", "space_group": "Fm-3m", "share_of_atoms": 0.5, "formation_energy_eV_per_atom": -1.112, "structure_is_from": "the Materials Project"}], "energy_above_that_mixture_meV_per_atom": 2}, "structure": {"cell": {"a": 4.54, "c": 12.854}, "sites": [["Sc", "8g", 0, 0.5, 0.1246], ["Rh", "2a", 0, 0, 0], ["Ir", "2b", 0, 0, 0.5], ["Ir", "4e", 0, 0, 0.2498]], "relaxed_in": "r²SCAN", "before_relaxation": {"source": "a calculated one from the Alexandria database", "space_group": "I4/mmm", "cell": {"a": 4.56, "c": 12.959}, "sites": [["Sc", "8g", 0, 0.5, 0.1247], ["Rh", "2a", 0, 0, 0], ["Ir", "2b", 0, 0, 0.5], ["Ir", "4e", 0, 0, 0.2498]]}}, "notes_on_the_results": {"notes": ["The relaxed crystal is itself among the listed phases, one from Alexandria.", "No lower state came from starting with parallel or opposed spins. The first, coarse run had moments, which died in the relaxation.", "It has no gap, as the valence and conduction bands overlap, by at least 0.66 eV.", "With spin–orbit coupling it has no gap, as the valence and conduction bands overlap by at least 0.38 eV. Without it there is none, as they overlap by at least 0.66 eV. The two overlaps come from different k-points, so a change in them needn't all be the coupling's."]}, "run_times": {"relaxation_and_ground_state": ["The learned potential PET-MAD, first guess at the structure, which DFT may not use (8 atoms): 13 s on 4 vCPUs (AMD EPYC).", "Our DFT code, r²SCAN single point, 9 runs: from 6 s (8 atoms, 256 k-points, light settings) to 23 s (16 atoms, 128 k-points, spin-polarised, light settings) on 4 vCPUs (AMD EPYC), summing to 1.7 min.", "Our DFT code, r²SCAN single point, 2 runs (16 atoms, spin-polarised, light settings): 14 s (128 k-points) and 17 s (144 k-points) on 16 vCPUs (AMD EPYC).", "Our DFT code, r²SCAN relaxation, 2 runs (8 atoms, 256 k-points, spin-polarised, 4 steps): 10 s each on 16 vCPUs (AMD EPYC).", "Our DFT code, r²SCAN single point with band energies, 2 runs (8 atoms, 400 k-points): 13 s (bands at 58 k-points) and 17 s (bands at 153 k-points) on 4 vCPUs (AMD EPYC).", "Our DFT code, r²SCAN single point with band energies (8 atoms, 400 k-points, bands at 547 k-points): 12 s on 16 vCPUs (AMD EPYC).", "Our DFT code, r²SCAN single point with density of states (8 atoms, 147 k-points, 1,176-point k-mesh for the density of states): 15 s on 4 vCPUs (AMD EPYC).", "Our DFT code, r²SCAN+SOC single point with density of states (8 atoms, 147 k-points, 1,176-point k-mesh for the density of states): 19 s on 16 vCPUs (AMD EPYC).", "Our DFT code, r²SCAN+SOC single point with band energies (8 atoms, 147 k-points, bands at 11 k-points): 19 s on 4 vCPUs (AMD EPYC).", "Together these used 34 vCPU-minutes."]}}